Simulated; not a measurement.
{"formula": "CaCuP4O12", "space_group": "C2/c", "property": "band gap", "method": {"name": "HSE06, without phonons or spin–orbit coupling", "program": "dft", "known_error": "In our tests on nine magnetic oxides of copper, HSE06's gap was always wider than the measured one, by 1.4 eV on average."}, "notes": ["Excitations within a partly filled d shell can absorb light far below this gap.", "Coordinates of k are in the reciprocal axes of the conventional cell.", "The remaining notes are on the crystal's structure and ground state.", "r²SCAN can choose the wrong magnetic order, or give one to a crystal that really has none."], "structure": {"cell": {"a": 12.23, "b": 8.672, "c": 9.71, "beta": 117.7}, "sites": [["Ca", "4e", 0, 0.5538, 0.25], ["Cu", "4c", 0.25, 0.25, 0], ["P", "8f", 0.0063, 0.2182, 0.4704], ["P", "8f", 0.1917, -0.0027, 0.6909], ["O", "8f", 0.0436, 0.3594, 0.4194], ["O", "8f", 0.0488, 0.2327, 0.9206], ["O", "8f", 0.0872, 0.1201, 0.1791], ["O", "8f", 0.1235, 0.1056, 0.5427], ["O", "8f", 0.2146, 0.4074, 0.8391], ["O", "8f", 0.2417, 0.0825, 0.8388]], "relaxed_in": "r²SCAN", "starting_structure": "a calculated one from the Materials Project"}, "values": {"band_gap_eV": 4.15, "gap_type": "direct", "valence_top_at": "zone-boundary point k = (0.5, 0.5, −0.5)", "conduction_bottom_at": "zone-boundary point k = (0.5, 0.5, −0.5)", "least_direct_gap_eV": 4.15, "sizes_of_the_largest_moments_within_atomic_spheres_μB": {"Cu": 0.82}}, "ground_state": {"method": "r²SCAN", "program": "dft", "energy_above_hull_meV_per_atom": 12, "band_gap_eV": 1.16, "magnetic_order": "antiferromagnetic"}, "run_times": {"this_property": ["HSE06 single point with band energies (36 atoms, 18 k-points, bands at 6 k-points, spin-polarised): 1.7 min on 16 vCPUs (AMD EPYC)."]}}